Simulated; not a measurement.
{"formula": "BaTi4O9", "space_group": "Pmmn", "property": "the electronic and static permittivities, Born charges and optical vibrations at Γ", "method": {"name": "the dielectric response, starting from the crystal as relaxed in r²SCAN", "program": "our DFT code", "run_in": "r²SCAN", "as_run": ["Our DFT code calculated the response to a field and the vibrations at Γ by perturbation theory in r²SCAN, for the relaxed crystal. The k-mesh may be coarse for the vibrations. It wasn't refined further, since a small error in their forces would change the static permittivity by under 4%."], "by_quantity": ["birefringence: r²SCAN, of the electrons alone, at long wavelengths; in size", "refractive index: r²SCAN, of the electrons alone, at long wavelengths"], "in_general": "Perturbation theory gives the electronic permittivity and, except in most magnets, the Born charges. Where it can't take the ground state's functional, another stands in. Harmonic vibrations give the ions' part. Against measurements, r²SCAN's electronic permittivity was typically 5% off (HSE06's 2%), at worst 31% high or 66% low, and the top frequency 3%. Across 120 crystals, r²SCAN's static permittivity was typically 4% off below 20, and 21% above. Our DFT code gives the electrons' response and force constants. A repeat uses VASP. Our own scripts take slopes where runs give only forces or Berry phases, impose symmetry and sum rules, find the modes, and apply Gonze and Lee's formulas."}, "notes": ["Our DFT code calculated the response to a field and the vibrations at Γ by perturbation theory in r²SCAN, for the relaxed crystal. The k-mesh may be coarse for the vibrations. It wasn't refined further, since a small error in their forces would change the static permittivity by under 4%."], "values": {"electronic_permittivity": 5.21, "static_permittivity": 46.2, "refractive_index": 2.283, "birefringence": 0.07, "lowest_optical_vibration_at_Γ_in_cm⁻¹": 48, "highest_vibration_at_Γ_without_the_longitudinal_shift_in_cm⁻¹": 882, "highest_vibration_at_Γ_with_the_longitudinal_shift_in_cm⁻¹": 948}, "structure": {"origin_choice": 2, "cell": {"a": 3.786, "b": 14.571, "c": 6.323}, "sites": [["Ba", "2a", 0.25, 0.25, 0.2118], ["Ti", "4e", 0.25, 0.538, 0.695], ["Ti", "4e", 0.25, 0.6284, 0.248], ["O", "2b", 0.25, 0.75, 0.1604], ["O", "4e", 0.25, 0.0104, 0.3485], ["O", "4e", 0.25, 0.0994, 0.7593], ["O", "4e", 0.25, 0.5956, 0.938], ["O", "4e", 0.25, 0.6511, 0.5431]], "relaxed_in": "r²SCAN", "starting_structure": "a calculated one from the Materials Project"}, "notes_on_the_results": {"notes": ["Electronic permittivity ε∞, with the ions held: 5.26 along a, 5.03 along b and 5.34 along c, with a mean of 5.21. Well below the gap and above the vibrations, the mean gives a refractive index of 2.283, and the birefringence is 0.070.", "Born charges in e, as means over directions, with their range over an element's sites: Ba +2.91, Ti +5.02 to +6.34, O −3.17 to −2.68.", "Static permittivity, with the ions free and the cell held: 57.4 along a, 36.9 along b and 44.4 along c, with a mean of 46.2. Of the 41.0 that the ions add to the mean, 6.13 comes from the vibration at 134 cm⁻¹ (kinetic energy 68% Ti and 32% O), 5.43 from that at 66 cm⁻¹ (69% Ba, 18% O and 13% Ti) and 4.72 from that at 269 cm⁻¹ (54% O and 45% Ti). The lowest vibration that adds 0.1 or more is at 58 cm⁻¹ (40% O, 40% Ti and 20% Ba), and adds 2.42. The polar vibrations' mean frequency, weighted by what each adds and taken over inverse squares, is 100 cm⁻¹.", "Optical vibrations at Γ, without the longitudinal shift, run from 48 to 882 cm⁻¹, and number 81. The lowest one's kinetic energy is 92% Ba, and the highest one's 89% O and 11% Ti. With the field that a long polar wave brings, the highest frequency in any direction is 948 cm⁻¹, and that vibration's kinetic energy is 80% O and 20% Ti."]}, "run_times": {"this_calculation": ["Our DFT code, r²SCAN DFPT Γ-point phonons, permittivity and Born charges with their ground state (28 atoms, 24 k-points, further k-points of its own for the field's response): 1.8 min on 16 vCPUs (Intel Xeon)."]}}